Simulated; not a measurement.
{"formula": "La2Pt4Zn3Sn", "space_group": "P-4m2", "property": "electric field gradients and quadrupole couplings", "method": {"name": "r²SCAN", "program": "dft", "known_error": "These runs use's own PAW data, which differ from the ground state's."}, "notes": ["The gradients are for atoms at rest. Vzz is the tensor's principal value of largest size. A coupling is the size of eQVzz/h, for the isotope's tabulated quadrupole moment Q (Stone, IAEA, INDC(NDS)-0833, 2021). A site's number counts its element's sites in the structure's order.", "Spin–orbit coupling is left out, which can move the gradients at and beside Pt and Sn. In our tests it moved some heavy elements' by next to nothing, and Bi's in Bi₂Se₃ by over half."], "caution": "Some of these results are doubtful; see the notes after them.", "structure": {"cell": {"a": 4.361, "c": 10.561}, "sites": [["La", "2g", 0, 0.5, 0.2372], ["Pt", "1a", 0, 0, 0], ["Pt", "1b", 0.5, 0.5, 0], ["Pt", "2g", 0, 0.5, 0.642], ["Zn", "1c", 0.5, 0.5, 0.5], ["Zn", "2g", 0, 0.5, 0.8765], ["Sn", "1d", 0, 0, 0.5]], "relaxed_in": "r²SCAN", "starting_structure": "a calculated one from the Alexandria database"}, "values": {"sites": {"La": {"Vzz_1e21_V_per_m2": 4.04, "asymmetry": 0.39, "isotope": "139La", "quadrupole_coupling_size_MHz": 20.1, "highest_NQR_line_MHz": 4.24}, "Pt1": {"Vzz_1e21_V_per_m2": 23.0, "asymmetry": 0.0, "Vzz_axis": "along c"}, "Pt2": {"Vzz_1e21_V_per_m2": 20.5, "asymmetry": 0.0, "Vzz_axis": "along c"}, "Pt3": {"Vzz_1e21_V_per_m2": 15.6, "asymmetry": 0.09, "Vzz_axis": "at right angles to c"}, "Zn1": {"Vzz_1e21_V_per_m2": 0.39, "asymmetry": 0.0, "isotope": "67Zn", "quadrupole_coupling_size_MHz": 1.14, "highest_NQR_line_MHz": 0.343}, "Zn2": {"Vzz_1e21_V_per_m2": -5.39, "asymmetry": 0.02, "isotope": "67Zn", "quadrupole_coupling_size_MHz": 15.9, "highest_NQR_line_MHz": 4.77}, "Sn": {"Vzz_1e21_V_per_m2": -4.62, "asymmetry": 0.0}}}, "ground_state": {"method": "r²SCAN", "program": "dft", "energy_above_hull_meV_per_atom": 46, "magnetic_order": "none"}, "notes_on_the_results": {"notes": ["By Löwdin's projections in the DFT code, Pt1's d orbitals hold 9.21 electrons, and dxy + dx²−y² − (dxz + dyz)/2 − dz² is −0.05, with z along the axis of Vzz; Pt2's d orbitals hold 9.22 electrons, and dxy + dx²−y² − (dxz + dyz)/2 − dz² is −0.05, with z along the axis of Vzz; Pt3's d orbitals hold 9.17 electrons, and dxy + dx²−y² − (dxz + dyz)/2 − dz² is −0.03, with z along the axis of Vzz. These counts move charge from anions to cations, so they compare only between sites with like neighbours, and to about 0.03 electron. A positive imbalance makes Vzz more positive, but uneven p orbitals, which aren't counted, often outweigh it.", "The gradient at Pt1, Pt2 and Pt3 is what is left of large parts that cancel.", "At La, Zn1, Zn2 and Sn, a coarser mesh of k-points may change the gradient by up to a quarter, or by 0.04 × 10²¹ V/m² where it is small.", "We haven't compared a gradient at Pt1, Pt2 and Pt3 with measurement, so the known error doesn't cover it."]}, "run_times": {"this_property": ["r²SCAN single point with electric field gradients (10 atoms, 1,960 k-points): 4.7 min on 4 vCPUs (Intel Xeon).", "r²SCAN single point with electric field gradients on a coarser k-mesh as a check (10 atoms, 968 k-points): 2.2 min on 4 vCPUs (Intel Xeon).", "r²SCAN single point (10 atoms, 432 k-points): 42 s on 4 vCPUs (AMD EPYC).", "Together these used 30 vCPU-minutes."]}}